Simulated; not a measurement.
{"film": "amorphous InGaZnO₄", "defect": "one H in an oxygen vacancy", "method": "Plane-wave PAW DFT in VASP 6.6.1, with the potentials In_d, Ga_d_GW, Zn, O and H, at 450 eV, in a periodic amorphous cell of about 72 metal atoms, made self-consistent at the one k-point (¼, ¼, ¼). Each run begins with a rough one in PBEsol, which in a charged cell gives a BRMIX warning, as it starts from neutral atoms. Every run is a single point at a structure that r²SCAN relaxed in our DFT code, in a cell that a learned potential had quenched. A defect's structure is a minimum from a search about one site. It needn't be the lowest there, nor its charge the stable one. The cell has one defect for about 100 O, and a uniform background cancels any charge. Its O are matched to the perfect film's by the least movement, which also names any vacant site, and a distance from the defect is from the nearest of that site and its H. r²SCAN and LAK are meta-GGAs, and HSE06 is a screened hybrid. A quadrupole coupling, as NMR sees it, is C_Q = eQV_zz/h, where V_zz is the largest principal value in size of the electric field gradient at the nucleus, with the atoms at rest and no spin. η is that tensor's asymmetry, from 0 to 1, and near 1 the sign of C_Q means little. Q is 2.85783 for ²H, −25.58 for ¹⁷O, 772 for ¹¹⁵In, 107 for ⁷¹Ga and 122 for ⁶⁷Zn, in mb (Pyykkö, Mol. Phys. 116, 1328, 2018), the last good to 8%. The cores are frozen, so their polarisation is left out. The atoms described are any H, any hydroxyl's O, the nearest metal to any H on metal and, where electrons are trapped, the nearby metal or pair of metals whose spheres gain most s electrons in r²SCAN. Beside an H, those must also match the metals that hold the electrons in our DFT code. If that leaves no O or no metal, the most changed one is added, which is that within 4 Å whose 1s level the defect moves most, up or down. In, Ga and Zn count as bonded to O within 2.65, 2.35 and 2.5 Å, and to H within 2.45, 2.2 and 2.25, and H to O within 1.3.", "film's_making": "The film is modelled by 8 cubic, periodic and stoichiometric cells of 168 atoms, with no surface and no hydrogen of their own. A learned potential cooled each from a melt, at 10 K/ps from 1,900 to 700 K, at no pressure. r²SCAN relaxed the cells to zero pressure, though a cube keeps a shear stress of about 1 GPa, and aged them: it put a vacancy (neutral, and +2) or a proton at each O, or a hydride beside each metal atom, relaxed, undid that and relaxed again, and kept any form that was over 0.04 eV lower with no O–O or metal–metal bond. A wider search can still find lower ones. A sputtered or ALD film isn't made so, and its structure may differ.", "known_errors": "Against PySCF's r²SCAN with all electrons in 11 small molecules, the gradients at In, Ga and Zn were on average 10 to 12% too small with the usual potentials, and 2 to 4% with semicore ones, which free the next s and p shells. With either they were about 4% too small at O, and 3% too large at H. In four cells of amorphous InGaZnO₄, semicore potentials raised In's by 10%, Ga's by 9% and Zn's by 4%. No value here is corrected for that. In five defects' cells with the usual potentials, a cutoff of 600 eV or four k-points moved an element's in r²SCAN by under 1% on average. No larger cell was tried, and no second code has repeated a film.", "lab_check": "Against seven measured couplings of Zn, Ga and O in crystalline oxides and hydroxides, r²SCAN's median miss was 20%, which misses our bar of 15%, LAK's 20% and HSE06's 18%. r²SCAN's were 20 to 26% too small at three Ga, 43% at the one Zn, and up to 17% too large at three O. With semicore potentials, which we tried afterwards, its median miss was 18%. We found none at In or H, or in a film.", "series": "Quadrupole couplings: single H atoms in oxygen vacancies in amorphous InGaZnO₄", "cell": {"name": "cell 4, site 73", "atoms_with_no_defect": "In24 Ga24 Zn24 O96", "side_Å": 12.96, "film's_density_g/cm³": 5.84}, "charge": "+1", "hydrogen_is": "H on metal", "metals_about_the_vacant_site_in_the_perfect_film": "In2Ga", "atoms_within_4_Å_of_the_defect_or_described_below,_by_their_numbers_in_this_cell,_xyz_in_Å": "the vacant site: -0.06 -0.34 0.16; H 167: 0.00 0.00 0.00; Ga 42: -0.16 1.36 1.00; In 5: 1.86 0.08 -0.71; O 163: 2.02 0.96 1.27; In 4: -0.97 -2.78 0.95; O 143: -2.08 1.67 0.69; O 92: -2.52 -1.67 0.30; O 76: 0.11 2.87 -0.01; O 122: -0.19 1.07 2.80; O 74: 1.36 -0.96 -2.55; O 152: -0.31 1.56 -2.66; O 78: 1.13 -3.04 1.26; In 3: -1.63 2.60 -1.29; O 79: -0.25 -3.48 -1.17; O 111: 3.20 -1.37 -0.17; In 19: -3.44 0.05 1.08; O 149: -1.72 -1.18 -2.85; O 125: 2.65 1.49 -2.03; In 13: -0.03 -2.38 -2.93; In 7: 1.72 0.44 3.39; O 110: -0.80 -2.72 3.01; Ga 40: -1.61 0.52 -3.57; Ga 26: 2.89 -2.97 0.62", "nuclei": [{"nucleus": "²H of atom 167", "is": "an H on metal", "neighbours_(and_how_many_O_each_metal_has)": "Ga at 1.70 Å (4 O), In at 2.00 Å (4 O); nearest O at 2.57 and 2.75 Å", "C_Q_MHz": {"r²SCAN": 0.043, "LAK": 0.045, "HSE06": 0.045}, "η": {"r²SCAN": 0.69, "LAK": 0.69, "HSE06": 0.68}}, {"nucleus": "¹⁷O of atom 163", "is": "the most changed O within 4 Å", "neighbours_(and_how_many_O_each_metal_has)": "Ga at 2.00 Å (6 O), In at 2.17 Å (4 O), In at 2.21 Å (5 O), Ga at 2.23 Å (4 O)", "from_the_defect_Å": 2.57, "in_the_perfect_film": "Ga at 1.93 Å (6 O), In at 2.16 Å (5 O), In at 2.19 Å (5 O)", "moved_from_there_Å": 0.12, "in_the_perfect_film_in_r²SCAN": {"C_Q_MHz": 4.18, "η": 0.33}, "C_Q_MHz": {"r²SCAN": 3.59, "LAK": 3.34, "HSE06": 3.81}, "η": {"r²SCAN": 0.38, "LAK": 0.37, "HSE06": 0.4}}, {"nucleus": "⁷¹Ga of atom 42", "is": "the nearest metal to an H on metal", "neighbours": "O at 1.83, 1.83, 1.97 and 2.23 Å; H at 1.70 Å; nearest metal In at 2.94 Å", "from_the_defect_Å": 1.7, "in_the_perfect_film": "O at 1.83, 1.84, 1.85 and 1.93 Å; nearest metal In at 2.98 Å", "moved_from_there_Å": 0.18, "in_the_perfect_film_in_r²SCAN": {"C_Q_MHz": 19.8, "η": 0.4}, "C_Q_MHz": {"r²SCAN": -20.8, "LAK": -20.8, "HSE06": -21.8}, "η": {"r²SCAN": 0.42, "LAK": 0.44, "HSE06": 0.39}}], "other_atoms_within_4_Å": {"columns": "the atom (and its neighbours), its distance from the defect in Å, C_Q in MHz in the perfect film in r²SCAN, the same here in r²SCAN, LAK and HSE06, and η here in r²SCAN", "rows": ["In 5 (4 O and 1 H, was 5 O) 2.00 -127 -133 -130 -141 0.97", "In 4 (5 O) 2.72 241 -277 -274 -294 0.77", "O 143 (In2GaZn) 2.75 2.30 2.45 2.29 2.58 0.41", "O 92 (In3) 2.80 4.75 5.28 4.78 5.56 0.63", "O 76 (In2Ga) 2.87 5.38 5.44 5.01 5.71 0.48", "O 122 (InGa2) 3.00 4.78 4.75 4.29 5.06 0.15", "O 74 (In3) 3.04 5.36 5.78 5.36 5.96 0.65", "O 152 (In2GaZn) 3.10 2.26 2.14 2.00 2.26 0.49", "O 78 (InGa2Zn) 3.15 3.52 4.12 3.80 4.30 0.86", "In 3 (6 O) 3.33 153 143 140 150 0.31", "O 79 (In2Zn2) 3.42 -3.18 -3.35 -3.10 -3.59 0.28", "O 111 (InGa2) 3.44 5.23 5.34 4.90 5.55 0.18", "In 19 (5 O) 3.52 107 139 137 147 0.12", "O 149 (In2Ga) 3.53 5.46 5.38 4.94 5.67 0.30", "O 125 (In3) 3.66 4.62 4.59 4.11 4.90 0.54", "In 13 (4 O) 3.70 -147 -140 -138 -150 0.59", "In 7 (5 O) 3.78 -114 85 84 -91 0.98", "O 110 (InGaZn) 3.79 4.89 4.77 4.30 5.04 0.47", "Ga 40 (5 O) 3.94 -14.9 -13.5 -13.5 -13.9 0.79", "Ga 26 (4 O) 3.98 -12.4 -11.7 -11.6 -12.0 0.65"]}, "run_times": ["r²SCAN ground state, with core levels and field gradients, in VASP, 2 runs (168 atoms): 680 to 1,881 s each on 16 vCPUs (AMD EPYC, Intel Xeon).", "LAK ground state, with core levels and field gradients, in VASP (168 atoms): 991 s on 16 vCPUs (AMD EPYC).", "HSE06 ground state, with core levels and field gradients, in VASP (168 atoms): 3,443 s on 16 vCPUs (Intel Xeon)."]}